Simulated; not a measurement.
{"formula": "Ca3P3N7", "space_group": "P2/c", "property": "spin–orbit splittings at the band edges", "method": {"name": "r²SCAN with spin–orbit coupling", "program": "dft", "known_error": "In our tests on 11 semiconductors with no atom heavier than tellurium, r²SCAN's split-off energies were typically 5% under the measured ones (in Carrier and Wei, arXiv:cond-mat/0403409), while its gaps are usually too narrow, and its spin splittings have had only one test against measurement (Sakano et al., arXiv:1205.3005)."}, "notes": ["The bands, and so the gap, were made self-consistent with spin–orbit coupling, with no atom moved.", "The crystal has an inversion, which with time reversal keeps every level twofold, so no band's spins are split.", "Coordinates of k are in the reciprocal axes of the conventional cell.", "The remaining notes are on the crystal's structure and ground state.", "The gap in r²SCAN is typically 20 to 30% too narrow, by our tests."], "values": {"r²SCAN_gap_without_the_coupling_eV": 3.67, "r²SCAN_gap_with_the_coupling_eV": 3.67, "valence_top_at": "near k = (0.07, 0.49, −0.47)", "conduction_bottom_at": "zone-boundary point k = (0.5, 0.5, 0)", "valence_spin_splitting_meV": 0, "valence_spin_splitting_coefficient_α_eV_Å": 0, "conduction_spin_splitting_meV": 0, "conduction_spin_splitting_coefficient_α_eV_Å": 0}, "structure": {"cell": {"a": 6.635, "b": 7.141, "c": 7.005, "beta": 104.67}, "sites": [["Ca", "2e", 0, 0.0276, 0.25], ["Ca", "4g", 0.2328, 0.4011, 0.935], ["P", "2f", 0.5, 0.1419, 0.25], ["P", "4g", 0.3197, 0.2102, 0.5754], ["N", "2f", 0.5, 0.6954, 0.25], ["N", "4g", 0.0969, 0.2886, 0.5728], ["N", "4g", 0.3192, 0.0196, 0.0976], ["N", "4g", 0.3791, 0.2805, 0.3684]], "relaxed_in": "r²SCAN", "starting_structure": "a guess, made by putting other elements into another crystal's structure, and relaxing or resizing it with learned potentials"}, "ground_state": {"method": "r²SCAN", "program": "dft", "energy_above_hull_meV_per_atom": 16, "magnetic_order": "none"}, "notes_on_the_results": {"notes": ["Without the coupling, neither edge is a threefold level that lies clear of the other bands, so no split-off energy is given."]}, "run_times": {"this_property": ["r²SCAN+SOC single point with band energies (26 atoms, 36 k-points, with a search for the band edges over many further k-points): 26 s on 16 vCPUs (AMD EPYC)."]}}